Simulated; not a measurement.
{"material": "amorphous SiO₂/largely crystalline HfO₂ with an oxide layer of 75% Ti and 25% Ta", "family": "dipole layers between amorphous silica and largely crystalline hafnia", "design": {"dopant": "Ti", "codopant": "Ta", "share": 25}, "added_cations_1e14_per_cm2": {"Ta": 1.81, "Ti": 5.44}, "method": "Learned potentials made this structure. NEP89 quenched the two films, and PET-MAD relaxed them, and then, with every mass set to 25 u, melted the middle of the stack at 5000 K, held it at 3200 K for 4.5 ps, cooled it to 1400 K in 9 ps and then to 100 K, and relaxed it. r²SCAN at 500 eV (PAW, Γ point, dipole correction) then relaxed it for up to 12 steps, towards 0.12 eV/Å. Atoms tagged 0 stayed where the potentials put them, and those tagged 2 moved as one body. The undoped stacks' and crystalline oxides' values were calculated beforehand in the DFT code, with the same PAW files. A threshold shift is the vacuum step of a blank, which is the same stack with a layer of HfO₂, less this stack's.", "check_against_measurements": "This method missed its check: for six elements, differences between mean shifts were 0.32 V off, where 0.25 was allowed and predicting no change gives 0.44. That supports a large change's direction, and not its size. The other quantities are unchecked. Measured with Ti alone, in other stacks: about +0.25 V for 1 nm of its oxide (Maeng et al., Applied Physics Letters 96, 082905, 2010).", "limits": "There is no silicon channel, gate metal or fixed charge, and the layer was put at the interface by hand. The potentials have no explicit long-range electrostatics. PET-MAD's energies favour large dipoles more than r²SCAN's do, so it probably exaggerates differences between layers. The slab's free faces can set its gap. The melt's height is fixed by an assumed volume for each oxide, which the added thickness mostly repeats.", "note": "This is one small glass. Its step scatters from glass to glass by 0.6 to 1.2 V, depending on the layer, so only the mean of many is a prediction. A state's shares are as the DFT code divides it among the atoms, and another division would give other shares.", "zero_of_the_shifts": "The blank only adds HfO₂ to HfO₂, which should shift nothing, yet its vacuum step lies 0.26 ± 0.05 V from that of the stack with no layer, for an unknown cause. So the zero of these shifts is unsure by about that much, and those from the blank were mostly more negative than the measured ones.", "threshold_shift_of_all_cells_V": {"mean": -0.002, "standard_error": 0.066, "cells": 128, "mean_from_the_stack_with_no_layer": 0.263}, "r2SCAN": {"vacuum_step_hafnia_less_silica_eV": -0.491, "slab_gap_eV": 2.84, "highest_filled_state_shares": {"O": 0.95, "Si": 0.0, "Hf": 0.05, "Ti": 0.0, "Ta": 0.0}, "lowest_empty_state_shares": {"O": 0.22, "Si": 0.0, "Hf": 0.03, "Ti": 0.75, "Ta": 0.0}, "threshold_shift_V": -1.331, "largest_force_left_eV_per_angstrom": 0.287, "dopants": {"Ta": {"effective_coordination_number": 5.07, "oxygen_bond_angstrom": 1.932, "share_of_its_oxygens_on_Si": 0.0, "share_of_its_oxygens_on_Hf": 0.91}, "Ti": {"effective_coordination_number": 4.04, "oxygen_bond_angstrom": 1.842, "share_of_its_oxygens_on_Si": 0.45, "share_of_its_oxygens_on_Hf": 0.4}}, "Si_O_Si_bridges": 43, "oxygens_on_one_Si": 10, "O_O_bonds": 0}, "structure_from_the_learned_potentials": {"cell_angstrom": [10.5, 10.5, 29.0], "elements": "O O Si O O O O O O Si Si Si Si O O Si O Si O O O Si Si O O Si O O Si O O O O Si O Si Si O O Si O O O O O O O O Si O O O Si O O O O Si Si Si Si O Si Si O O O O O Si O O Hf O O Hf O Hf Hf O O O Hf Hf O O Hf O Hf O Hf O O O Hf O Hf O O O O O Hf O O O O O O O O O O O O O O O O Hf O O Hf Hf O O O Hf O O Hf Hf O O O Hf O O Hf Hf O Hf Hf Hf O O Ti O O Ti Ta Ti O O O Ti O O O O Ta O O O O O O Ti Ti", "tags": "1100100101001000111011101110101010011110011010010110010101100001001110102121212121212111222222121111122122221112111121111112112222112222122121221111111111111111111111111", "positions_angstrom": [[7.32, 1.677, 13.511], [4.597, 8.29, 9.872], [0.344, 5.976, 6.131], [9.718, 9.804, 5.32], [3.208, 4.236, 9.753], [4.152, 6.838, 7.818], [7.251, 0.693, 5.204], [9.57, 6.928, 10.975], [0.529, 8.757, 7.438], [5.575, 7.66, 11.02], [0.458, 9.596, 8.81], [3.5, 6.407, 6.391], [6.05, 4.774, 11.705], [6.832, 5.11, 6.681], [0.654, 3.058, 7.863], [5.507, 4.121, 6.549], [7.115, 0.033, 9.636], [8.638, 0.246, 10.158], [8.031, 5.632, 9.07], [6.113, 8.684, 7.824], [1.144, 2.72, 10.395], [4.521, 3.298, 9.522], [8.129, 6.356, 10.509], [4.323, 5.068, 5.934], [6.288, 5.068, 16.045], [1.789, 9.159, 11.419], [1.012, 5.321, 10.738], [5.189, 3.599, 8.057], [0.296, 2.082, 9.154], [5.562, 2.706, 5.677], [2.553, 1.566, 12.502], [8.28, 10.356, 7.407], [5.606, 8.618, 12.319], [6.818, 10.139, 8.09], [4.544, 0.043, 5.288], [2.008, 4.064, 10.827], [2.597, 3.906, 13.969], [3.361, 8.535, 14.15], [9.554, 9.512, 9.618], [5.759, 1.071, 5.841], [3.595, 9.379, 7.438], [5.155, 6.147, 11.488], [3.916, 1.798, 10.017], [9.48, 6.137, 7.061], [2.625, 4.133, 12.351], [8.721, 3.647, 7.411], [3.735, 7.748, 5.429], [1.582, 9.1, 9.824], [0.486, 8.895, 5.804], [9.305, 1.713, 9.785], [7.097, 7.603, 10.458], [1.92, 6.02, 6.609], [4.563, 8.34, 8.242], [5.808, 3.969, 13.067], [1.916, 9.595, 5.359], [5.704, 3.731, 10.519], [0.292, 7.362, 5.235], [0.426, 6.452, 11.73], [3.701, 1.023, 11.466], [8.717, 0.44, 5.936], [3.476, 9.358, 5.81], [0.119, 4.393, 5.652], [10.071, 3.192, 6.646], [9.639, 10.225, 12.92], [9.642, 1.796, 5.934], [0.574, 0.648, 8.434], [8.6, 0.022, 11.753], [1.338, 2.958, 14.391], [3.219, 9.936, 11.507], [8.234, 5.179, 7.548], [9.173, 9.124, 13.965], [5.866, 0.78, 7.437], [6.614, 5.962, 22.27], [7.942, 3.526, 17.863], [4.866, 7.075, 21.978], [4.783, 3.99, 16.393], [6.613, 4.589, 23.742], [4.736, 4.346, 19.672], [1.367, 3.298, 23.37], [6.557, 0.59, 20.17], [3.116, 4.589, 23.74], [6.6, 3.229, 20.066], [8.366, 8.548, 23.365], [8.519, 1.963, 15.114], [1.368, 9.804, 21.783], [8.6, 3.889, 15.032], [8.102, 4.683, 19.652], [1.336, 0.474, 18.093], [3.114, 5.962, 22.267], [3.115, 9.839, 23.742], [10.116, 0.715, 22.266], [10.115, 4.592, 23.742], [3.116, 2.148, 23.796], [6.616, 7.398, 23.794], [1.542, 9.696, 19.654], [1.367, 4.553, 21.786], [10.192, 7.028, 18.416], [10.032, 5.624, 20.092], [3.41, 8.44, 19.627], [3.165, 0.363, 20.165], [0.946, 7.796, 15.328], [8.364, 4.553, 21.787], [8.366, 3.298, 23.369], [6.496, 5.719, 20.122], [10.116, 2.15, 23.794], [3.115, 7.398, 23.792], [4.866, 1.827, 21.979], [10.116, 7.401, 23.793], [8.376, 6.025, 18.112], [1.907, 0.131, 15.16], [2.39, 5.275, 14.837], [8.364, 9.803, 21.782], [0.037, 3.11, 19.124], [9.994, 8.338, 19.909], [3.603, 8.225, 16.783], [1.397, 5.758, 18.257], [8.365, 7.078, 21.978], [3.055, 3.28, 19.754], [7.758, 0.227, 15.985], [6.73, 1.955, 18.597], [10.184, 5.594, 16.319], [10.257, 0.408, 20.105], [8.214, 8.685, 15.664], [6.615, 0.712, 22.269], [10.009, 1.804, 16.477], [5.45, 0.28, 17.815], [10.115, 9.841, 23.735], [1.367, 8.548, 23.366], [4.865, 9.8, 21.784], [1.367, 1.83, 21.979], [8.363, 9.514, 19.602], [1.474, 4.392, 19.74], [4.866, 4.551, 21.784], [6.616, 2.148, 23.795], [6.616, 9.839, 23.74], [4.866, 8.546, 23.368], [4.195, 5.347, 17.797], [8.365, 1.829, 21.978], [3.115, 0.713, 22.27], [3.029, 6.992, 18.323], [1.365, 7.078, 21.977], [4.962, 9.755, 19.679], [10.114, 5.964, 22.27], [4.866, 3.297, 23.368], [0.094, 5.902, 13.215], [8.071, 6.771, 15.339], [4.946, 9.244, 13.861], [6.2, 2.23, 15.783], [7.6, 5.266, 11.59], [5.667, 2.207, 13.653], [8.159, 5.171, 16.33], [5.908, 0.32, 16.061], [0.694, 10.05, 12.32], [6.149, 8.968, 15.276], [1.54, 7.645, 11.916], [1.386, 1.231, 13.869], [6.612, 8.626, 19.454], [5.046, 2.972, 18.05], [3.185, 5.811, 20.152], [8.444, 0.757, 18.444], [10.282, 1.463, 18.287], [3.927, 3.239, 14.658], [8.974, 8.595, 17.515], [5.11, 1.206, 12.199], [1.348, 8.268, 18.102], [9.943, 1.118, 13.758], [4.754, 0.47, 14.593], [0.704, 6.062, 14.927], [2.361, 8.873, 15.676]]}, "structure_after_r2SCAN": {"cell_angstrom": [10.5, 10.5, 29.0], "elements": "O O Si O O O O O O Si Si Si Si O O Si O Si O O O Si Si O O Si O O Si O O O O Si O Si Si O O Si O O O O O O O O Si O O O Si O O O O Si Si Si Si O Si Si O O O O O Si O O Hf O O Hf O Hf Hf O O O Hf Hf O O Hf O Hf O Hf O O O Hf O Hf O O O O O Hf O O O O O O O O O O O O O O O O Hf O O Hf Hf O O O Hf O O Hf Hf O O O Hf O O Hf Hf O Hf Hf Hf O O Ti O O Ti Ta Ti O O O Ti O O O O Ta O O O O O O Ti Ti", "tags": "1100100101001000111011101110101010011110011010010110010101100001001110102121212121212111222222121111122122221112111121111112112222112222122121221111111111111111111111111", "positions_angstrom": [[7.343, 1.879, 13.339], [4.623, 8.315, 9.862], [0.344, 5.976, 6.131], [9.718, 9.804, 5.32], [3.265, 4.223, 9.739], [4.152, 6.838, 7.818], [7.251, 0.693, 5.204], [9.636, 6.932, 10.99], [0.529, 8.757, 7.438], [5.643, 7.708, 10.985], [0.458, 9.596, 8.81], [3.5, 6.407, 6.391], [6.099, 4.835, 11.664], [6.832, 5.11, 6.681], [0.654, 3.058, 7.863], [5.507, 4.121, 6.549], [7.12, 0.052, 9.627], [8.644, 0.258, 10.154], [8.066, 5.639, 9.072], [6.113, 8.684, 7.824], [1.188, 2.748, 10.387], [4.587, 3.304, 9.534], [8.191, 6.384, 10.507], [4.323, 5.068, 5.934], [6.319, 5.43, 15.931], [1.821, 9.197, 11.366], [1.088, 5.358, 10.705], [5.189, 3.599, 8.057], [0.32, 2.087, 9.164], [5.562, 2.706, 5.677], [2.646, 1.658, 12.459], [8.28, 10.356, 7.407], [5.683, 8.668, 12.271], [6.818, 10.139, 8.09], [4.544, 0.043, 5.288], [2.07, 4.093, 10.815], [2.769, 4.018, 13.937], [3.485, 8.796, 14.01], [9.555, 9.517, 9.612], [5.759, 1.071, 5.841], [3.595, 9.379, 7.438], [5.208, 6.194, 11.418], [4.056, 1.802, 10.05], [9.48, 6.137, 7.061], [2.744, 4.23, 12.318], [8.721, 3.647, 7.411], [3.735, 7.748, 5.429], [1.603, 9.069, 9.775], [0.486, 8.895, 5.804], [9.33, 1.722, 9.793], [7.167, 7.636, 10.424], [1.92, 6.02, 6.609], [4.563, 8.34, 8.242], [5.749, 4.073, 13.019], [1.916, 9.595, 5.359], [5.79, 3.758, 10.494], [0.292, 7.362, 5.235], [0.513, 6.478, 11.725], [3.782, 1.019, 11.471], [8.717, 0.44, 5.936], [3.476, 9.358, 5.81], [0.119, 4.393, 5.652], [10.071, 3.192, 6.646], [9.729, 10.332, 12.859], [9.642, 1.796, 5.934], [0.574, 0.648, 8.434], [8.61, 0.037, 11.746], [1.438, 3.168, 14.326], [3.24, 9.973, 11.422], [8.234, 5.179, 7.548], [9.374, 9.242, 13.943], [5.866, 0.78, 7.437], [6.557, 6.646, 22.148], [7.971, 3.96, 17.73], [4.808, 7.76, 21.857], [4.584, 4.747, 16.219], [6.556, 5.274, 23.62], [4.691, 4.984, 19.512], [1.31, 3.983, 23.248], [6.51, 1.248, 20.034], [3.059, 5.274, 23.619], [6.488, 3.861, 19.828], [8.309, 9.233, 23.244], [8.543, 2.172, 14.975], [1.311, 10.488, 21.662], [8.43, 4.1, 14.768], [8.076, 5.258, 19.515], [1.222, 1.184, 18.026], [3.057, 6.646, 22.146], [3.058, 10.524, 23.62], [10.058, 1.4, 22.144], [10.058, 5.276, 23.621], [3.058, 2.833, 23.675], [6.558, 8.083, 23.673], [1.491, 10.402, 19.543], [1.31, 5.238, 21.664], [10.137, 7.695, 18.431], [9.983, 6.299, 20.034], [3.344, 9.106, 19.543], [3.116, 1.04, 20.041], [1.104, 7.841, 15.445], [8.306, 5.238, 21.666], [8.309, 3.982, 23.248], [6.512, 6.351, 19.953], [10.058, 2.835, 23.672], [3.057, 8.082, 23.671], [4.808, 2.511, 21.858], [10.058, 8.086, 23.672], [8.586, 6.382, 17.877], [1.841, 0.34, 15.081], [2.69, 5.38, 14.887], [8.307, 10.488, 21.66], [-0.099, 3.783, 19.036], [9.918, 9.044, 19.86], [3.622, 8.766, 16.714], [1.304, 6.364, 18.119], [8.308, 7.762, 21.857], [3.0, 3.949, 19.564], [7.894, 0.376, 15.752], [6.602, 2.534, 18.359], [10.32, 5.324, 16.06], [10.131, 1.112, 19.992], [8.245, 8.87, 15.543], [6.558, 1.397, 22.148], [9.992, 2.317, 16.324], [5.413, 0.773, 17.731], [10.058, 10.526, 23.614], [1.309, 9.233, 23.244], [4.808, 10.484, 21.663], [1.31, 2.514, 21.857], [8.265, 10.186, 19.548], [1.392, 5.025, 19.623], [4.809, 5.236, 21.662], [6.559, 2.833, 23.674], [6.559, 10.524, 23.619], [4.809, 9.23, 23.247], [4.163, 6.061, 17.688], [8.308, 2.514, 21.857], [3.058, 1.397, 22.148], [2.933, 7.626, 18.285], [1.308, 7.763, 21.856], [4.91, 10.372, 19.597], [10.057, 6.648, 22.148], [4.809, 3.982, 23.246], [0.299, 5.904, 13.215], [8.361, 6.948, 15.178], [5.055, 9.564, 13.711], [6.478, 2.362, 15.746], [7.654, 5.303, 11.59], [5.704, 2.322, 13.656], [8.25, 5.348, 16.142], [6.032, 0.547, 16.036], [0.743, 10.148, 12.198], [6.204, 9.153, 15.142], [1.597, 7.698, 11.904], [1.404, 1.451, 13.786], [6.554, 9.238, 19.429], [4.97, 3.63, 17.767], [3.113, 6.459, 20.035], [8.336, 1.299, 18.232], [10.143, 2.128, 18.174], [4.057, 3.349, 14.669], [8.878, 8.998, 17.42], [5.152, 1.009, 12.313], [1.288, 8.906, 18.072], [9.996, 1.278, 13.616], [4.804, 0.717, 14.693], [0.878, 6.11, 14.947], [2.419, 9.116, 15.48]]}, "run_times": ["melt and quench of 2 cells with the learned potential PET-MAD, 64 runs (169 atoms): 2,321 to 8,262 s each on 4 vCPUs (AMD EPYC, Intel Xeon).", "r²SCAN relaxation, 128 runs (169 atoms): 108 to 1,834 s each on 16 vCPUs (AMD EPYC, Intel Xeon).", "HSE06 single point, 4 runs (169 atoms): 456 to 996 s each on 16 vCPUs (AMD EPYC, Intel Xeon)."]}